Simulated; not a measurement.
{"formula": "Y5Si2Bi2", "space_group": "Cmce", "property": "orbital make-up of the electronic states", "method": {"name": "r²SCAN+rVV10, with Löwdin's projections of the states", "program": "our DFT code", "known_error": "In our tests on 61 crystals, our DFT code and VASP agreed within 0.05 eV on a centre and 1 point on a share nine times in ten, but another choice of orbitals often changes a share by 10 to 60% of itself, and typically moves a centre by 0.1 eV, or by 0.3 for an early metal's d and 0.7 for a metal's p."}, "notes": ["Our DFT code projects the states on free atoms' orbitals, made orthogonal by Löwdin's method, and our own script averages over energy, so counts and shares are approximate.", "A shell's centre is the mean energy of the middle 80% of its filled states, over all its element's atoms, and its marks are the means around their 10% and 90% points. Its count includes its share of the bonds, so a formally empty shell has one too.", "Energies are from the Fermi level, and states are counted down to −17 eV. A shell may have gaps between its marks, so its centre is a mean and needn't be a level. Weight in a distant band can pull a mark far out, and the centre too.", "Densities of states are of both spins, and are converged to about 5%, except beside narrow peaks and in dips. Those at the Fermi level are averaged over about 0.1 eV, so beside a steep edge they take in its tail.", "The rest of the states lies in shells that aren't named, such as most elements' outer s, or in no orbital, as between the atoms. Most metals' empty p shells aren't projected on, so their neighbours' counts and shares take in part of that weight.", "The d shell of Y is wide enough to take in part of the neighbours' states, so its weight in the filled states and at the Fermi level can be too high.", "These states are calculated without spin–orbit coupling, which would split Bi 6p."], "structure": {"cell": {"a": 15.259, "b": 7.919, "c": 7.933}, "sites": [["Y", "4a", 0, 0, 0], ["Y", "16g", 0.1231, 0.1633, 0.3367], ["Si", "8f", 0, 0.1371, 0.6357], ["Bi", "8d", 0.2062, 0, 0]], "relaxed_in": "r²SCAN+rVV10", "starting_structure": "a calculated one from the Alexandria database"}, "values": {"filled_shells": {"Y 4d": {"electrons_per_atom": 2.0, "centre_eV": -2.39, "lower_mark_eV": null, "upper_mark_eV": -0.5}, "Si 3p": {"electrons_per_atom": 3.1, "centre_eV": -2.43, "lower_mark_eV": -4.0, "upper_mark_eV": -1.3}, "Bi 6s": {"electrons_per_atom": 1.6, "centre_eV": -11.31, "lower_mark_eV": -11.7, "upper_mark_eV": -10.2}, "Bi 6p": {"electrons_per_atom": 3.8, "centre_eV": -2.79, "lower_mark_eV": -4.2, "upper_mark_eV": -1.4}}, "states_at_the_fermi_level_per_eV_per_atom": 0.59, "mean_states_per_eV_per_atom_in_ranges_from_the_fermi_level": {"−1.5 to 0 eV": 0.36, "−0.3 to 0 eV": 0.39, "0 to 0.3 eV": 0.81, "0 to 1.5 eV": 0.69}, "shares_at_the_fermi_level_percent": {"Y 4d": 88, "Si 3p": 3, "Bi 6p": 3, "the rest": 6}, "states_at_the_fermi_level_per_eV_per_atom_of_its_element": {"Y 4d": 0.93, "Si 3p": 0.069, "Bi 6s": 0.007, "Bi 6p": 0.067}}, "ground_state": {"method": "r²SCAN+rVV10", "program": "our DFT code", "energy_above_hull_meV_per_atom": 0, "magnetic_order": "none"}, "notes_on_the_results": {"notes": ["Part of Y 4d lies far down, among the s bands, which pull its lower mark down to −6.8 eV, so that isn't given as a value.", "Within 1.5 eV of the Fermi level the density of states, per eV and atom and averaged over about 0.1 eV, is highest (0.91) at +0.40 eV. Within 1.5 eV of the Fermi level it is lowest (0.11) at −0.40 eV."]}, "run_times": {"this_property": ["Our DFT code, r²SCAN+rVV10 single point with density of states (18 atoms, 5×5×5 k-mesh, 900-point k-mesh for the density of states): 75 s on 16 vCPUs (AMD EPYC)."]}}